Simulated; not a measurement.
{"formula": "SrSnO3", "space_group": "Imma", "property": "point defect", "of": {"defect": "Cl on O's site", "site": ["O", "8g", 0.25, 0.0402, 0.25]}, "method": {"name": "r²SCAN supercell at one k-point, searched from several starting structures in PBEsol, relaxed in VASP, given its energies by single points in our DFT code, corrected for its size, and set against HSE06's band edges, with VASP's changes of energy in a larger supercell of 130 atoms", "program": "VASP 6.6.1 for the supercells' structures, with our DFT code for their energies, our DFT code for the band edges and the permittivity, and pydefect 0.10.1 for the correction", "known_error": "Twenty donors' levels were 0.15 eV from measured ones on average, but the seven deeper than 0.1 eV were 0.4 off and the worst 1.4; formation energies were 0.5 eV off for Schottky and Frenkel pairs, nearly all in halides, and a like calculation of neutral oxygen vacancies was 0.8 eV off; those tests had no larger supercell. All those tests but the oxygen vacancies' had VASP's energies for the supercells, and not our DFT code's. The cells weren't relaxed again in our DFT code, which would usually change the energies only slightly."}, "notes": ["Only the nearest neighbours are listed, so longer bonds may be left out. An element's sites are numbered in the order in which the structure lists them. HSE06 often makes so wide a gap too narrow, by a few tenths of an eV or, in the widest, by over 2 eV, so levels may lie further from one edge or both than is given, and one just inside the true gap may be missed. The edges' error also passes into the formation energies of charged states, and of those with a shallow or localised carrier.", "The remaining notes are on the crystal's structure and ground state.", "The gap in r²SCAN is typically 20 to 30% too narrow, by our tests."], "caution": "Some of these results are doubtful; see the notes after them.", "structure": {"cell": {"a": 5.717, "b": 8.051, "c": 5.763}, "sites": [["Sr", "4e", 0, 0.25, 0.4927], ["Sn", "4a", 0, 0, 0], ["O", "4e", 0, 0.25, 0.9268], ["O", "8g", 0.25, 0.0402, 0.25]], "relaxed_in": "r²SCAN", "starting_structure": "a calculated one from the Materials Project"}, "values": {"host_band_gap_eV": 3.47, "stable_charges": [1, 0], "further_charges_may_be_stable": true, "transition_levels": [{"charges": "+1/0", "above_valence_band_eV": 3.45, "below_conduction_band_eV": 0.02, "kind": "shallow donor"}], "formation_energy_with_fermi_level_at_valence_band_top_eV": {"+1": -0.26, "0": 3.19}, "formation_energy_with_fermi_level_in_mid_gap_eV": 1.47, "growth_for_these_energies": {"favours_the_defect": "most", "chemical_potentials_from_elements_at_0_K_eV": {"Cl": -2.29, "O": -2.8}, "in_equilibrium_with": ["elemental Sn", "solid SrCl₂ from the Materials Project", "solid SnO₂ from the Materials Project"]}}, "ground_state": {"method": "r²SCAN", "program": "our DFT code", "energy_above_hull_meV_per_atom": 0, "magnetic_order": "none"}, "notes_on_the_results": {"notes": ["The perfect crystal gains by a distortion that a defect or a carrier set off in another calculation, so it is probably unstable at 0 K, and these numbers are for the undistorted form.", "Charges from +1 to −1 were calculated, in a supercell of 60 atoms whose images lie 9.9 Å apart. There, at one mean-value k-point, away from Γ, VASP relaxed 18 defect structures with PBEsol, and then, with r²SCAN, the best at each charge that the defect held. A relaxation stops, often at its first step in the second functional, once it is predicted to gain under 4 meV more in the first or 8 meV in the second, and that gain is counted. One that runs out of steps may have up to 50 meV left. The size correction (after Kumagai and Oba) uses a static permittivity of 13 to 22 by axis. Each of two sites of O had its own search through the charges. The numbers here are for the site O2, on which the defect costs least in r²SCAN, to within 0.05 eV, at a charge of +1.", "Aligned by the mean electrostatic potential, HSE06's valence-band top lies 0.81 eV below r²SCAN's, and its conduction-band bottom 0.08 eV above r²SCAN's, whose gap is 2.58 eV with the supercell's settings. These values leave out spin–orbit coupling, which hardly changes the ground state's gap. Unless it is said below, a deep level stays put while those edges move, so its depth changes by that edge's shift.", "The formation energies and levels are from single points in our DFT code with r²SCAN, at the same k-point, on the structures that VASP relaxed: the perfect cell's and the defect's at a charge of +1. The elements' energies are our DFT code's too, as the chemical potentials are. The structures, the spins, the orbitals that decide which states count, the band masses and the changes in the larger supercell are VASP's. So are r²SCAN's own gap and band edges above. Any other structure's energy is VASP's, plus the two codes' difference at the nearest of those charges.", "With r²SCAN, VASP also relaxed the states that are stable or nearly so in a larger supercell, of 130 atoms whose images lie 12.7 Å apart, and corrected them likewise. That changed their energies by −0.04 eV at +1. The results include those changes, while the structures and any other state's energy are the first cell's. Counting from the valence-band top, the first cell alone gave (+1/0) shallow, about 0.017 eV from the conduction-band bottom by a hydrogen-like model.", "The level (+1/0) is shallow: no deeper state of its electron was found by a search that began in PBEsol, and a hydrogen-like model with a calculated band mass of 0.34 free-electron masses binds it by roughly 0.017 eV.", "At a charge of +1, it has 2 Sn at 2.41 Å, 4 Sr at 2.80 to 3.26 Å and 1 O at 2.94 Å, where O had 2 Sn at 2.06 Å, 4 Sr at 2.62 to 3.11 Å and 1 O at 2.89 Å.", "At a charge of −1 the extra electrons spread widely from each of the search's usual starting structures that settled in PBEsol, whose conduction band lies too low. So two distorted starting structures were relaxed again at a k-point where that band lies 1.22 eV higher. None gave a settled structure with those electrons localised in the gap. A DX centre isn't ruled out.", "The levels on the other site are only for information, and are from r²SCAN's energies in the first supercell, counted from HSE06's valence-band top. On O1 it costs 0.11 eV more in mid-gap, and has (+1/0) shallow, about 0.017 eV from the conduction-band bottom by a hydrogen-like model.", "Cl₂ and O₂ are taken as no richer than at 1000 K and 1 bar, and all else is at 0 K. With the Fermi level less than 0.26 eV above the valence-band top its energy is below zero, so it would form until it had pushed the Fermi level back. The supercell's shape and volume were held, and the strain around this Cl reaches its images, so the formation energies may be too high or too low.", "Another form of this crystal is 4 meV per atom lower, so this one may be unstable to a distortion that this supercell can't hold."]}, "run_times": {"this_property": ["Our DFT code, r²SCAN single point, 3 runs: from 7 s (10 atoms, 4×4×4 k-mesh) to 54 s (60 atoms, 1 k-point, charged cell) on 4 vCPUs, summing to 78 s.", "Our DFT code, HSE06 single point with band energies (10 atoms, 4×4×4 k-mesh, bands at 1 k-point): 32 s on 16 vCPUs (AMD EPYC).", "Our DFT code, r²SCAN single point with band energies (10 atoms, 5×5×5 k-mesh, bands at 4 k-points): 8 s on 4 vCPUs (AMD EPYC).", "Our DFT code, r²SCAN DFPT Γ-point phonons, permittivity and Born charges with their ground state (10 atoms, 5×5×5 k-mesh, further k-points of its own for the field's response): 25 s on 16 vCPUs (AMD EPYC).", "pydefect, finite-size charge corrections, 17 runs: 2 to 3 s each on 4 vCPUs, summing to 38 s.", "Its runs, timed or not, include those on the perfect crystal, and any on an element, but not those behind its hull of competing phases."]}}